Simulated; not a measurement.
{"formula": "CaGa2O4", "space_group": "P2_1/c", "property": "point defect", "of": {"defect": "Ga on Ca's site", "site": ["Ca", "4e", 0.4615, 0.236, 0.1468]}, "method": {"name": "DD-RSH-CAM supercell at one k-point, with the atoms held where r²SCAN left them after a search in PBEsol, and corrected for its size", "program": "VASP 6.6.1, with our DFT code for the band gap and the permittivities, and pydefect 0.10.1 for the correction", "known_error": "This sort of defect wasn't checked systematically, but donors' levels deeper than 0.1 eV were 0.4 eV from measured ones on average, and anion vacancies' 0.2 eV."}, "notes": ["Charges from +1 to −1 were calculated, in a supercell of 112 atoms whose images lie 11.9 Å apart. There, at one mean-value k-point, away from Γ, VASP relaxed twelve defect structures with PBEsol, and then, with r²SCAN, the best at each charge that the defect held. A relaxation stops, often at its first step in the second functional, once it is predicted to gain under 4 meV more in the first or 8 meV in the second, and that gain is counted. One that runs out of steps may have up to 50 meV left. The size correction (after Kumagai and Oba) uses a static permittivity of 9.2 to 11.5 by axis. Of two sites it is on the one that is lowest at a charge of +1, by 0.27 eV in PBEsol. Its other charges were started only there, and on another site its levels may differ.", "Only the nearest neighbours are listed, so longer bonds may be left out.", "The remaining notes are on the crystal's structure and ground state.", "The gap in r²SCAN is typically 20 to 30% too narrow, by our tests."], "caution": "Some of these results are doubtful; see the notes after them.", "structure": {"cell": {"a": 7.967, "b": 8.807, "c": 10.588, "beta": 94.86}, "sites": [["Ca", "4e", -0.0009, 0.2127, 0.1297], ["Ca", "4e", 0.4615, 0.236, 0.1468], ["Ga", "4e", 0.1749, 0.554, 0.1392], ["Ga", "4e", 0.2356, 0.059, 0.3698], ["Ga", "4e", 0.2898, 0.6096, 0.6177], ["Ga", "4e", 0.3011, 0.0951, 0.8907], ["O", "4e", 0.029, 0.5285, 0.825], ["O", "4e", 0.1362, 0.7426, 0.0702], ["O", "4e", 0.2085, 0.0703, 0.044], ["O", "4e", 0.2317, 0.2454, 0.2856], ["O", "4e", 0.2753, 0.0848, 0.5411], ["O", "4e", 0.2752, 0.587, 0.303], ["O", "4e", 0.3723, 0.5633, 0.7819], ["O", "4e", 0.4871, 0.6639, 0.5525]], "relaxed_in": "r²SCAN", "starting_structure": "a measured one from the Crystallography Open Database"}, "values": {"host_band_gap_eV": 6.8, "stable_charges": [1, 0, -1], "transition_levels": [{"charges": "+1/0", "above_valence_band_eV": 5.3, "below_conduction_band_eV": 1.5}, {"charges": "0/-1", "above_valence_band_eV": 5.5, "below_conduction_band_eV": 1.31}]}, "ground_state": {"method": "r²SCAN", "program": "our DFT code", "energy_above_hull_meV_per_atom": 1, "magnetic_order": "none"}, "notes_on_the_results": {"notes": ["VASP then ran DD-RSH-CAM on three of the defect's structures and on the perfect cell, with the atoms held. Those are the states that were stable in r²SCAN or might become so, and the hybrid hasn't tested any other charge. The valence-band top is the perfect cell's highest level, moved by r²SCAN's step from its k-point to the true top, and the gap of 6.8 eV is DD-RSH-CAM's by our DFT code. DD-RSH-CAM's share of exact exchange falls from 100% at short range to 31% at long range, which is the inverse of the crystal's electronic permittivity, and is half way between at 0.4 Å.", "As the Fermi level rises through the gap, the defect's charge goes from +1 to 0, then −1. (+1/0) lies 5.30 eV above the valence-band top and 1.50 eV below the conduction-band bottom. (0/−1) lies 5.50 eV above the valence-band top and 1.31 eV below the conduction-band bottom.", "Counting from the valence-band top, the study from r²SCAN's energies, in HSE06's gap of 4.9 eV, has (+1/−1) at 3.98 eV. That puts (+1/−1) 0.90 eV below HSE06's conduction-band bottom.", "At a charge of +1, it has 5 O at 1.91 to 2.16 Å, where Ca had 6 O at 2.27 to 2.65 Å (of which 1 O is now 3.07 Å away). At a charge of 0, with one unpaired electron and 54% of the atoms' spin on one Ga, it has 3 O at 1.96 to 2.00 Å, where Ca had 6 O at 2.27 to 2.65 Å (of which 3 O are now 2.73 to 3.07 Å away), and lies 0.4 Å off the site. At a charge of −1, it has 3 O at 2.16 to 2.27 Å, where Ca had 6 O at 2.27 to 2.65 Å (of which 3 O are now 2.80 to 3.09 Å away).", "The charge 0 is stable by only 0.10 eV, which is within this method's error, so it may not be stable at all. In our tests on nine oxides of Zn, Cd or main-group metals, DD-RSH-CAM's gap was always wider than the measured one, by 0.7 eV on average. So this gap may be too wide, and levels may lie nearer one edge or both than is given.", "Another form of this crystal is 3 meV per atom lower, so this one may be unstable to a distortion that this supercell can't hold."]}, "run_times": {"this_property": ["Our DFT code, r²SCAN DFPT permittivity and Born charges with their ground state (56 atoms, 18 k-points, further k-points of its own for the field's response): 92 s on 16 vCPUs (AMD EPYC).", "Our DFT code, RPA@r²SCAN dielectric matrix at one q-point with its ground state (56 atoms, 1 k-point, 3,088 empty bands, 100 eV screening cutoff): 3.1 min on 16 vCPUs (AMD EPYC).", "Our DFT code, DD-RSH-CAM single point (56 atoms, 8 k-points): 4.3 min on 32 vCPUs (AMD EPYC).", "Our DFT code, r²SCAN single point (56 atoms, 18 k-points): 14 s on 16 vCPUs (AMD EPYC).", "Our DFT code, HSE06 single point (56 atoms, 8 k-points): 2.6 min on 32 vCPUs (AMD EPYC).", "Our DFT code, r²SCAN single point with band energies (56 atoms, 36 k-points, bands at 4 k-points): 22 s on 16 vCPUs (AMD EPYC).", "Our DFT code, r²SCAN DFPT Γ-point phonons, permittivity and Born charges with their ground state (56 atoms, 18 k-points, further k-points of its own for the field's response): 12 min on 16 vCPUs (AMD EPYC).", "pydefect, finite-size charge corrections, 13 runs: 2 to 3 s each on 4 vCPUs (AMD EPYC), summing to 35 s.", "Its runs, timed or not, include those on the perfect crystal, and the semilocal search for the defect's structures."]}}